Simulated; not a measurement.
{"formula": "TiV2Fe", "space_group": "Immm", "property": "optical response and colour of a metal", "method": {"name": "r²SCAN", "program": "dft", "known_error": "In our tests on 21 metals, its reflectance near 633 nm missed the measured one by 4 percentage points in the median, but by 19 to 28 in copper, TiN and AuAl₂, and in an earlier test by 38 in VN."}, "notes": ["The spectrum is that of independent particles, without local fields or spin–orbit coupling. The free electrons' damping isn't calculated, but taken as 0.1 eV. The transitions between bands are smeared by 0.1 eV, and their lifetimes, which would smooth peaks and dips, are left out.", "A reflectance is a flat surface's at normal incidence, and the colour is that of its mirror reflection in daylight. They and ε are means over polarisations. The film is free-standing and has that mean ε, and the sunlight is AM1.5G. The sphere is far smaller than the wavelength, and a value for a range is a mean over photon energy.", "The lowest plasmon is taken as the first energy at which ε₁ rises through zero with an ε₂ under 2, or under 5 if that zero is sharp. The strongest peak of energy loss can lie far higher. Over 8 eV ε₁ often grazes zero, so the plasmon can be many eV wide, and another zero could have counted. Its energy hasn't been tested against measurement.", "The remaining notes are on the crystal's structure and ground state.", "r²SCAN puts the magnetic metals Cr, Fe and Co too low in energy beside many of their compounds, so one that has been made can seem unstable, most of all where that element is among its competing phases."], "structure": {"cell": {"a": 2.936, "b": 4.044, "c": 8.753}, "sites": [["Ti", "2a", 0, 0, 0], ["V", "4j", 0.5, 0, 0.2616], ["Fe", "2c", 0.5, 0.5, 0]], "relaxed_in": "r²SCAN", "starting_structure": "a calculated one from the Alexandria database"}, "values": {"unscreened_plasma_energy_of_free_electrons_eV": 5.08, "least_unscreened_plasma_energy_over_polarisations_eV": 4.14, "polarisation_of_plasmon_and_onset": "along b", "lowest_plasmon_eV": 12.31, "interband_onset_eV": null, "reflectance_percent": {"450 nm": 61, "550 nm": 64, "633 nm": 63, "650 nm": 63}, "permittivity_at_633_nm": {"ε1": 3.8, "ε2": 39}, "interband_ε2": {"0.5 eV": 20, "0.75 eV": 26, "1 eV": 36, "1.25 eV": 44, "1.5 eV": 41, "2 eV": 38, "3 eV": 23, "5 eV": 10}, "colour_CIELAB": {"L*": 83, "a*": -1, "b*": 3, "C*": 3}, "sunlight_absorbed_by_an_opaque_piece_percent": 38, "daylight_through_a_10_nm_film_percent": 11, "width_of_hyperbolic_range_eV": 0.0, "absorption_of_a_small_sphere_in_water_um2_per_um3": {"400 to 700 nm": 9.1, "700 to 1350 nm": 3.0}, "mean_interband_ε2_from_800_to_2500_nm": 34}, "ground_state": {"method": "r²SCAN", "program": "dft", "energy_above_hull_meV_per_atom": 30, "magnetic_order": "none"}, "notes_on_the_results": {"notes": ["The free electrons' plasma energy is 5.08 eV (5.4 along a, 5.5 along b and 4.1 along c). The plasmon is given for light polarised along b, where the crystal conducts best. That polarisation's ε₁ first rises through zero at 0.73 eV, but with an ε₂ of 37 that is too damped to count as a plasmon. The lowest zero that is sharp, or has little loss, is the plasmon at 12.31 eV.", "Up to 8 eV, the mean ε₂ of the transitions between bands has local peaks of 44 at 1.3 eV and 3.9 at 7.4 eV. For light polarised along b, the ε₂ of the transitions between bands is already over 1 at 0.3 eV, the lowest energy that is looked at, so no onset is given. A clear window, in which it stays under 1 just above the plasmon, is looked for only where the plasmon lies under 5 eV.", "At 633 nm, depending on the polarisation, it reflects 63% along a, 61% along b and 64% along c, a contrast of 3 points.", "The absorption of a small sphere of it in water has no strong, clear peak between 0.5 and 5 eV, but rises to 34 μm² per μm³ by 5 eV. The sphere's plasmon needs ε₁ near −3.5 and a small ε₂.", "From 3.40 eV to 3.71 eV, ε₁ is negative for one polarisation and positive for another, and that is the widest of several such stretches. But to count as hyperbolic it has to be larger in size than ε₂ in both, and no such range is 0.05 eV wide. Within that stretch it comes nearest at 3.56 eV, where ε is 1.8 + 21i along a, −4.8 + 25i along b and −1.1 + 18i along c."]}, "run_times": {"this_property": ["r²SCAN single point with independent-particle optics (4 atoms, 1,125 k-points, 66 bands, k·p interpolation between the k-points): 59 s on 4 vCPUs (AMD EPYC)."]}}